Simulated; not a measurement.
{"formula": "Ba2In3Ga4Sn", "space_group": "P-4m2", "property": "Bader charges", "method": {"name": "r²SCAN, with Bader's analysis of the density", "program": "our DFT code", "known_error": "In our tests on over 100 crystals, our DFT code's and VASP's mean charges of an element differed by 0.01 e in the median, and by about 0.3 e at most, in perchlorates, where our DFT code's match a calculation with all the electrons."}, "notes": ["Sites are numbered by element in the order of the structure's list, and are given only where an element's atoms differ by 0.05 e or more.", "A Bader charge is not an oxidation state: in a salt it's usually smaller, and in an alloy it also counts how the atoms share the space.", "Our own script averages the atoms' charges, and gives any maximum of the density on a bond between two like atoms of a non-metal or metalloid to those atoms.", "Electrons between the atoms, as in an electride, count as an atom's unless the density has a maximum there.", "The values leave out spin–orbit coupling.", "The remaining notes are on the crystal's structure and ground state.", "r²SCAN puts grey tin, the reference for Sn, about 0.1 eV per atom too far below white tin, the metal (against the real difference in Mehl et al., arXiv:2010.07168). So a metal's formation energy can be about 0.1 eV too high for each Sn atom, as our fit to measured intermetallics also finds, with a wide scatter. That changes its energy above the hull only where elemental Sn is a competing phase."], "values": {"mean_charges_e": {"Ba": 1.26, "In": -0.21, "Ga": -0.39, "Sn": -0.33}, "charges_of_unlike_sites_e": {"In1": -0.14, "In2": -0.25}, "mean_basin_volumes_Å3": {"Ba": 28.4, "In": 27.4, "Ga": 24.2, "Sn": 30.1}}, "structure": {"cell": {"a": 4.876, "c": 11.177}, "sites": [["Ba", "2g", 0, 0.5, 0.2568], ["In", "1a", 0, 0, 0], ["In", "2g", 0, 0.5, 0.6249], ["Ga", "1c", 0.5, 0.5, 0.5], ["Ga", "1d", 0, 0, 0.5], ["Ga", "2g", 0, 0.5, 0.8678], ["Sn", "1b", 0.5, 0.5, 0]], "relaxed_in": "r²SCAN", "starting_structure": "a calculated one from the Alexandria database"}, "ground_state": {"method": "r²SCAN", "program": "our DFT code", "energy_above_hull_meV_per_atom": 29, "magnetic_order": "none"}, "run_times": {"this_property": ["Our DFT code, r²SCAN single point with Bader charges (10 atoms, 300 k-points): 43 s on 4 vCPUs (AMD EPYC)."]}}